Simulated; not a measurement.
{"formula": "TaV2PtN", "space_group": "P4/mmm", "property": "electric field gradients and quadrupole couplings", "method": {"name": "r²SCAN", "program": "dft", "known_error": "In our tests on 74 crystals, none a known magnet or with a U, 83 quadrupole couplings lay typically 10% from the measured ones, but small ones can be far off, and in four salts with nearly degenerate d orbitals Fe's Mössbauer splittings were mostly 1.6 to 3 times too large."}, "notes": ["The gradients are for atoms at rest. Vzz is the tensor's principal value of largest size. A coupling is the size of eQVzz/h, for the isotope's tabulated quadrupole moment Q (Stone, IAEA, INDC(NDS)-0833, 2021).", "Spin–orbit coupling is left out, which can move the gradients at and beside Ta and Pt. In our tests it moved some heavy elements' by next to nothing, and Bi's in Bi₂Se₃ by over half.", "The gradients are those of the magnetic state, whose order, uneven filling of the orbitals or slight distortion can give a site a gradient or an asymmetry that the structure's symmetry forbids. Where it makes a site's atoms differ, the largest is given. An NQR line leaves out the hyperfine field of that order, which would split it.", "The remaining notes are on the crystal's structure and ground state.", "r²SCAN can give a metal moments that are too large, or that the real one lacks, and can choose the wrong order."], "caution": "Some of these results are doubtful; see the notes after them.", "structure": {"cell": {"a": 3.97, "c": 4.201}, "sites": [["Ta", "1a", 0, 0, 0], ["V", "2e", 0, 0.5, 0.5], ["Pt", "1c", 0.5, 0.5, 0], ["N", "1b", 0, 0, 0.5]], "relaxed_in": "r²SCAN", "starting_structure": "a calculated one from the Alexandria database"}, "values": {"sites": {"Ta": {"Vzz_1e21_V_per_m2": -28.7, "asymmetry": 0.11, "isotope": "181Ta", "quadrupole_coupling_size_MHz": 2198, "highest_NQR_line_MHz": 470}, "V": {"Vzz_1e21_V_per_m2": -5.37, "asymmetry": 0.56, "Vzz_axis": "at right angles to c (towards a neighbouring N)", "isotope": "51V", "quadrupole_coupling_size_MHz": 6.75, "highest_NQR_line_MHz": 1.4}, "Pt": {"Vzz_1e21_V_per_m2": null}, "N": {"Vzz_1e21_V_per_m2": -0.18, "asymmetry": 0.25, "isotope": "14N", "quadrupole_coupling_size_MHz": 0.087, "highest_NQR_line_MHz": 0.071}}}, "ground_state": {"method": "r²SCAN", "program": "dft", "energy_above_hull_meV_per_atom": 0, "magnetic_order": "antiferromagnetic"}, "notes_on_the_results": {"notes": ["In 10²¹ V/m², Vzz comes out as −2.07 (asymmetry 0.66) at Pt. That isn't given as a value, since it's what is left of large parts that cancel, on which our codes have disagreed.", "By Löwdin's projections, V's d orbitals hold 3.84 electrons, and dxy + dx²−y² − (dxz + dyz)/2 − dz² is +0.10, with z along the axis of Vzz. These counts move charge from anions to cations, so they compare only between sites with like neighbours, and to about 0.03 electron. A positive imbalance makes Vzz more positive, but uneven p orbitals, which aren't counted, often outweigh it.", "At Ta and N, a coarser mesh of k-points may change the gradient by up to a quarter, or by 0.04 × 10²¹ V/m² where it is small.", "The remaining notes are on the crystal's structure and ground state.", "In its magnetic order, a distortion strains the crystal by up to 0.6%, which is averaged out in the structure that is given."]}, "run_times": {"this_property": ["r²SCAN single point with electric field gradients, 2 runs (10 atoms, spin-polarised): 49 s (1,408 k-points) and 2.0 min (3,080 k-points) on 16 vCPUs.", "r²SCAN single point (10 atoms, 686 k-points, spin-polarised): 36 s on 16 vCPUs (AMD EPYC).", "Together these used 54 vCPU-minutes."]}}